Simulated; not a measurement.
{"formula": "La3ScSe6", "space_group": "Pnnm", "property": "spin–orbit splittings at the band edges", "method": {"name": "r²SCAN with spin–orbit coupling", "program": "dft", "known_error": "In our tests on 11 semiconductors with no atom heavier than tellurium, r²SCAN's split-off energies were typically 5% under the measured ones (in Carrier and Wei, arXiv:cond-mat/0403409), while its gaps are usually too narrow, and its spin splittings have had only one test against measurement (Sakano et al., arXiv:1205.3005)."}, "notes": ["The bands, and so the gap, were made self-consistent with spin–orbit coupling, with no atom moved.", "The crystal has an inversion, which with time reversal keeps every level twofold, so no band's spins are split."], "caution": "The crystal's structure or ground state is in some doubt; see the notes after the results.", "values": {"r²SCAN_gap_without_the_coupling_eV": 0.58, "r²SCAN_gap_with_the_coupling_eV": 0.52, "valence_top_at": "Γ", "conduction_bottom_at": "Γ", "valence_spin_splitting_meV": 0, "valence_spin_splitting_coefficient_α_eV_Å": 0, "conduction_spin_splitting_meV": 0, "conduction_spin_splitting_coefficient_α_eV_Å": 0}, "structure": {"cell": {"a": 14.576, "b": 17.465, "c": 4.143}, "sites": [["La", "4g", 0.2461, 0.0992, 0], ["La", "4g", 0.3202, 0.8502, 0], ["La", "4g", 0.4501, 0.2831, 0], ["Sc", "2a", 0, 0, 0], ["Sc", "2c", 0, 0.5, 0], ["Se", "4g", 0.1027, 0.245, 0], ["Se", "4g", 0.125, 0.8949, 0], ["Se", "4g", 0.183, 0.4784, 0], ["Se", "4g", 0.1865, 0.7108, 0], ["Se", "4g", 0.4122, 0.5753, 0], ["Se", "4g", 0.4765, 0.1017, 0]], "relaxed_in": "r²SCAN+rVV10", "starting_structure": "a guess, made by putting other elements into another crystal's structure, and relaxing or resizing it with learned potentials"}, "ground_state": {"method": "r²SCAN+rVV10", "program": "dft", "energy_above_hull_meV_per_atom": 0, "magnetic_order": "none"}, "notes_on_the_results": {"notes": ["Without the coupling, neither edge is a threefold level that lies clear of the other bands, so no split-off energy is given.", "The remaining notes are on the crystal's structure and ground state.", "At its size, the gap in r²SCAN+rVV10 is typically 20 to 40% too narrow, by our tests, and can be under half the real one."]}, "run_times": {"this_property": ["r²SCAN single point (40 atoms, 8 k-points): 28 s on 4 vCPUs (Intel Xeon).", "r²SCAN single point (40 atoms, 60 k-points): 18 s on 16 vCPUs (AMD EPYC).", "r²SCAN single point with band energies, 2 runs (40 atoms, 24 k-points): 31 s (bands at 5 k-points) and 97 s (bands at 68 k-points) on 16 vCPUs (Intel Xeon).", "r²SCAN+SOC single point with band energies (40 atoms, 20 k-points, with a search for the band edges over many further k-points): 2.0 min on 16 vCPUs (Intel Xeon).", "Together these used 73 vCPU-minutes."]}}